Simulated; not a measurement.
{"series": "Guests making the same hops into vacancies of amorphous TiSi, in which only the guest changes", "guest": "La", "host": "amorphous TiSi", "what": "One La atom on a site of Ti, hopping into a vacancy of that site's element beside it. A real glass needn't diffuse by vacancies, which can close up, above all when it's warm.", "method": "Plane-wave PAW DFT in our DFT code, in neutral cells at the host's own lattice, with a Gaussian smearing of 0.1 eV and no vibrational terms. r²SCAN relaxed the atoms to about 0.025 eV/Å, and ran climbing-image elastic bands to 0.06, at the one k-point (¼, ¼, ¼) and without the program's default test that a top has only one unstable direction. Its energies are single points with a search for lower electronic states, on a shifted 2×2×2 mesh, with a smooth cutoff centred on 510 eV, and are extrapolated to no smearing. PBEsol and RPBE have the same structures, scaled to the host's volume in that functional, with no relaxation or search of their own, so a very low barrier can come out negative. They start from r²SCAN's state, or for a foreign guest from V to Ni afresh, with a moment on it.", "search": "The learned potential PET-MAD-S 1.6 tried 24 random vacancies, each with up to three of its nearest like atoms. 23 stayed open at both ends of a hop with a barrier, and each took its easiest such hop. r²SCAN ran 12 of them for the host's own atom, and these are among those that it confirmed. So they aren't a fair sample of all its sites, and probably favour that atom over a guest. A guest starts from that atom's band. The potential also relaxed three bowed paths for it, and r²SCAN ran the lowest that went another way, if that was about as low. Other neighbours' hops, and the vacancy's way back round the guest, weren't tried.", "definitions": "The substitution energy is that of exchanging a host atom for the guest, with both elements as reservoirs. It and the binding count from any lower state to which the host relaxed once its atom was put back (host_settled_by_eV). A vacancy's formation energy is against its own element too. The binding is positive where the guest makes the vacancy cheaper to form. The barrier is the path's top over its start. The activation over the host's own atom is the guest's barrier, less that atom's on the same hop and less the binding. An element's reference is its crystal, relaxed in each functional: double hexagonal close-packed La; hexagonal close-packed Ti. A rate is (kT/h) exp(−barrier/kT), with that prefactor assumed, for a guest that is already at the start. It ignores the hop back, and so is no rate of diffusion. Neighbours lie within 0.45 Å of the sum of the two covalent radii. Charges and volumes are Bader's, and are null where the program warned of unstable basins at or beside the guest, and for Be, whose charges proved erratic. Moments are Hirshfeld's, and in a host that is otherwise no magnet a small one on the cell alone may be an artefact. atoms_near lists those within 3.6 Å of the guest, by their x, y and z from it in Å. band is at the one k-point, and gives each image's distance of the guest from its start in Å, and its energy in eV. Of the other bands, an unfinished one was usually stopped as too high, so its top is no saddle, and one to no well ends under 0.05 eV below its top. band's_warnings are the program's own codes. estimated_change_at_a_relaxed_volume_eV comes from the pressures and the bulk modulus, and isn't included in any value.", "lab_check": "This sort of host hasn't been checked. In metallic glasses, changes between guests in the main method's mean activation over the host's own atom missed those in measured activation energies of diffusion by 105% of their size.", "known_errors": "Sites differ, and one guest's barriers in one host scatter by a median 60% of their mean. A missed path leaves a barrier too high. Twice as many bowed paths from another seed moved 48 barriers by a mean of 0.000 eV (0.0% of their mean size). Going from the one k-point to the mesh moved 1309 barriers of voids and vacancies by a mean of 0.05 eV (5% of their mean size), and a 3×3×3 mesh then moved 16 voids' barriers by a mean of 0.02 eV (1% of their mean size). VASP's r²SCAN, on the same structures, differed from 23 barriers by a mean of 0.005 eV (0.5% of their mean size). The test of a top's order left 13 voids' barriers unchanged, 12 of them in metallic glasses. Three more, in trial cells of nitrides, gave no comparison, as the repeat found a lower start. No larger cell was tried.", "the_host": {"cells": "3 periodic cells with no surface, chosen from four or five for a low energy and no strong Bragg peak, though so small a cell can be partly ordered or demixed. Learned potentials quenched them from the melt (NEP89, under 1 GPa, at about 2, 10 and 30 K/ps). The learned PET-MAD-S 1.6 annealed each briefly and kept whichever of 450 or more local disturbances, swaps of unlike atoms among them, lowered it, and r²SCAN relaxed it to about zero stress. Such a glass can still settle further, and a deposited film can be more porous, less pure or crystalline.", "atoms_in_a_cell": {"Si": 54, "Ti": 54}, "in_r²SCAN_without_spin": {"density_g_cm3": 4.21, "one_cell's_rough_bulk_modulus_GPa": 140, "states_at_the_Fermi_level_per_eV_and_atom": 0.58, "mean_Bader_charges_e": {"Si": -1.16, "Ti": 1.16}}}, "over_the_hops": {"on_Ti_sites": {"substitution_energy_eV": {"count": 4, "mean": {"r²SCAN": 1.59, "PBEsol": 1.48, "RPBE": 1.37}, "r²SCAN's_range": [0.46, 2.31], "r²SCAN's_standard_error": 0.39, "methods'_agreement_beyond_0.05_eV": {"on_each_member's_sign": {"agree": 4, "disagree": 0}, "on_each_pair's_order": {"agree": 6, "disagree": 0}}}, "binding_to_the_vacancy_eV": {"count": 3, "mean": {"r²SCAN": 0.96, "PBEsol": 0.88, "RPBE": 0.85}, "r²SCAN's_range": [0.83, 1.16], "r²SCAN's_standard_error": 0.1, "methods'_agreement_beyond_0.05_eV": {"on_each_member's_sign": {"agree": 3, "disagree": 0}, "on_each_pair's_order": {"agree": 3, "disagree": 0}}}, "barrier_eV": {"count": 2, "mean": {"r²SCAN": 0.54, "PBEsol": 0.64, "RPBE": 0.52}, "r²SCAN's_range": [0.11, 0.96], "r²SCAN's_standard_error": 0.42, "methods'_agreement_beyond_0.05_eV": {"on_each_member's_sign": {"agree": 2, "disagree": 0}, "on_each_pair's_order": {"agree": 1, "disagree": 0}}}, "activation_over_the_host's_own_atom_eV": {"count": 1, "mean": {"r²SCAN": -1.51, "PBEsol": -1.41, "RPBE": -1.34}, "methods'_agreement_beyond_0.05_eV": {"on_each_member's_sign": {"agree": 1, "disagree": 0}}}}}, "hops": [{"hop": 1, "cell": 1, "between_sites_of": "Ti", "doubts": ["Some of these results are doubtful; see the notes after them."], "barrier_eV": {"r²SCAN": 0.11, "PBEsol": 0.16, "RPBE": 0.12}, "end_over_start_eV": {"r²SCAN": -0.34, "PBEsol": -0.16, "RPBE": -0.28}, "substitution_energy_eV": {"r²SCAN": 1.72, "PBEsol": 1.55, "RPBE": 1.46}, "binding_to_the_vacancy_eV": {"r²SCAN": 0.83, "PBEsol": 0.74, "RPBE": 0.75}, "activation_over_the_host's_own_atom_eV": {"r²SCAN": -1.51, "PBEsol": -1.41, "RPBE": -1.34}, "barrier_of_the_host's_own_atom_eV": {"r²SCAN": 0.79, "PBEsol": 0.83, "RPBE": 0.7}, "vacancy's_formation_energy_with_no_guest_eV": {"r²SCAN": 2.57, "PBEsol": 2.69, "RPBE": 2.38}, "log10_of_the_hop's_rate_per_s": {"100 °C": {"r²SCAN": 11.3, "PBEsol": 10.8, "RPBE": 11.3, "spread": 0.5}, "400 °C": {"r²SCAN": 12.3, "PBEsol": 12.0, "RPBE": 12.3, "spread": 0.3}}, "in_r²SCAN": {"with_no_vacancy": {"distance_from_the_site_Å": 0.2, "neighbours": {"Si": {"count": 8, "shortest_Å": 2.92, "mean_Å": 3.04}, "Ti": {"count": 7, "shortest_Å": 2.89, "mean_Å": 3.14}}, "charge_e": 0.83, "volume_Å³": 20.2, "moment_μB": 0.0}, "at_the_start": {"neighbours": {"Si": {"count": 9, "shortest_Å": 2.87, "mean_Å": 3.15}, "Ti": {"count": 7, "shortest_Å": 2.94, "mean_Å": 3.34}}, "charge_e": 1.07, "volume_Å³": 20.8, "moment_μB": 0.0, "atoms_near": "Si 1.94 2.03 -0.60; Si -0.23 -2.90 -0.13; Si 1.67 -1.49 1.88; Ti -1.90 -1.56 -1.62; Ti -0.42 2.06 -2.15; Ti 1.32 1.62 2.23; Si -0.03 -0.32 -3.04; Si -1.36 1.65 2.22; Si -2.17 -1.83 1.40; Si -1.97 2.67 -0.12; Ti -0.56 -0.70 3.19; Si -2.87 0.86 -1.53; Ti -3.32 0.55 1.02"}, "at_the_top": {"neighbours": {"Si": {"count": 8, "shortest_Å": 2.91, "mean_Å": 3.13}, "Ti": {"count": 7, "shortest_Å": 3.0, "mean_Å": 3.37}}, "charge_e": 1.13, "volume_Å³": 21.4, "moment_μB": 0.0, "atoms_near": "Si 1.45 -1.64 1.92; Si -0.35 -2.93 -0.03; Si 1.97 2.20 -0.25; Ti -0.68 1.99 -2.14; Si -0.21 -0.38 -2.97; Ti -2.05 -1.62 -1.52; Ti 1.15 1.59 2.34; Si -1.44 1.61 2.17; Si -2.28 -1.91 1.41; Si -2.17 2.58 -0.08; Ti -0.75 -0.76 3.24; Si -3.06 0.78 -1.46"}, "moving_most_across_the_top": "Si, 3.0 Å from the guest", "at_the_end": {"neighbours": {"Si": {"count": 7, "shortest_Å": 2.91, "mean_Å": 3.1}, "Ti": {"count": 9, "shortest_Å": 3.32, "mean_Å": 3.58}}, "charge_e": 1.31, "volume_Å³": 22.2, "moment_μB": 0.0}, "jump_Å": 1.56, "neighbours_left_behind": 6, "other_atoms_that_moved_over_1_Å": ["Si 1.0"], "band": [[0.0, 0.0], [0.1, 0.06], [0.2, 0.09], [0.3, 0.07], [0.7, -0.02], [1.1, -0.14], [1.4, -0.26], [1.6, -0.29]], "moved_with_spin": false, "rise_in_the_cell's_pressure_from_start_to_top_GPa": 0.12, "estimated_change_at_a_relaxed_volume_eV": {"barrier": -0.01}}, "notes_on_the_results": {"doubts": ["At the end, the guest lies over 1 Å from its place in the hop of the host's own atom."]}}, {"hop": 2, "cell": 1, "between_sites_of": "Ti", "no_binding": "Beside the vacancy the guest led to an arrangement that is lower for the host's own atom too, and that gain would count as binding.", "barrier_eV": {"r²SCAN": 0.96, "PBEsol": 1.13, "RPBE": 0.92}, "end_over_start_eV": {"r²SCAN": 0.64, "PBEsol": 0.92, "RPBE": 0.67}, "substitution_energy_eV": {"r²SCAN": 1.86, "PBEsol": 1.91, "RPBE": 1.58}, "barrier_of_the_host's_own_atom_eV": {"r²SCAN": 0.69, "PBEsol": 0.48, "RPBE": 0.59}, "vacancy's_formation_energy_with_no_guest_eV": {"r²SCAN": 2.22, "PBEsol": 2.21, "RPBE": 2.04}, "log10_of_the_hop's_rate_per_s": {"100 °C": {"r²SCAN": 0.0, "PBEsol": -2.3, "RPBE": 0.4, "spread": 2.7}, "400 °C": {"r²SCAN": 6.0, "PBEsol": 4.7, "RPBE": 6.2, "spread": 1.5}}, "in_r²SCAN": {"with_no_vacancy": {"distance_from_the_site_Å": 0.4, "neighbours": {"Si": {"count": 9, "shortest_Å": 2.81, "mean_Å": 2.98}, "Ti": {"count": 9, "shortest_Å": 3.09, "mean_Å": 3.51}}, "charge_e": 1.07, "volume_Å³": 19.2, "moment_μB": 0.0}, "at_the_start": {"neighbours": {"Si": {"count": 9, "shortest_Å": 2.79, "mean_Å": 3.01}, "Ti": {"count": 7, "shortest_Å": 3.17, "mean_Å": 3.52}}, "charge_e": 1.2, "volume_Å³": 20.0, "moment_μB": 0.0, "atoms_near": "Si 1.88 2.05 0.24; Si -1.61 0.97 2.22; Si 0.87 -0.72 -2.70; Si 0.90 -2.37 1.52; Si -1.70 -2.26 0.84; Si -0.52 2.25 -1.94; Si -1.46 -1.01 -2.46; Si -2.97 0.89 0.25; Ti 0.51 -2.97 -0.97; Ti -1.28 2.90 0.48; Si 1.59 -0.42 2.99; Ti 0.69 2.04 2.69; Ti 1.95 1.70 -2.38; Ti -0.77 -1.21 3.30"}, "at_the_top": {"neighbours": {"Si": {"count": 7, "shortest_Å": 2.69, "mean_Å": 3.02}, "Ti": {"count": 7, "shortest_Å": 3.13, "mean_Å": 3.57}}, "charge_e": 1.23, "volume_Å³": 21.0, "moment_μB": 0.0, "atoms_near": "Si 0.09 2.68 0.25; Si -0.82 -2.28 1.30; Si -0.64 -0.40 -2.78; Si 0.22 -0.08 3.01; Si 2.86 -0.83 0.90; Ti -1.01 -2.69 -1.25; Si 1.59 -2.65 -0.84; Ti 2.08 1.71 1.87; Ti 0.48 1.95 -2.68; Si 2.87 1.11 -1.57; Ti -0.73 2.26 2.64"}, "moving_most_across_the_top": "the guest", "at_the_end": {"neighbours": {"Si": {"count": 7, "shortest_Å": 2.81, "mean_Å": 2.91}, "Ti": {"count": 8, "shortest_Å": 3.08, "mean_Å": 3.56}}, "charge_e": 1.16, "volume_Å³": 20.6, "moment_μB": 0.0}, "jump_Å": 2.42, "neighbours_left_behind": 9, "other_atoms_that_moved_over_1_Å": ["Si 1.3"], "band": [[0.0, 0.0], [0.0, 0.07], [0.0, 0.37], [0.1, 0.33], [0.1, 0.35], [0.4, 0.57], [0.9, 0.87], [1.5, 0.94], [1.9, 0.83], [2.2, 0.7], [2.4, 0.65]], "other_bands'_tops_eV": ["0.94"], "moved_with_spin": false, "rise_in_the_cell's_pressure_from_start_to_top_GPa": 0.65, "estimated_change_at_a_relaxed_volume_eV": {"barrier": -0.07}}, "notes_on_the_results": {"doubts": ["At the end, a host atom lies over 1 Å from its place in the hop of the host's own atom."]}}, {"hop": 3, "cell": 2, "between_sites_of": "Ti", "no_barrier": "From both sites the guest relaxed to within 1 Å of one place, so it makes no hop between them.", "substitution_energy_eV": {"r²SCAN": 2.31, "PBEsol": 2.06, "RPBE": 2.07}, "binding_to_the_vacancy_eV": {"r²SCAN": 1.16, "PBEsol": 1.03, "RPBE": 0.98}, "barrier_of_the_host's_own_atom_eV": {"r²SCAN": 1.09, "PBEsol": 1.05, "RPBE": 1.0}, "vacancy's_formation_energy_with_no_guest_eV": {"r²SCAN": 1.97, "PBEsol": 2.03, "RPBE": 1.84}, "in_r²SCAN": {"with_no_vacancy": {"distance_from_the_site_Å": 0.3, "neighbours": {"Si": {"count": 8, "shortest_Å": 2.78, "mean_Å": 3.08}, "Ti": {"count": 8, "shortest_Å": 2.71, "mean_Å": 3.11}}, "charge_e": 0.81, "volume_Å³": 19.6, "moment_μB": 0.0}, "at_the_start": {"neighbours": {"Si": {"count": 9, "shortest_Å": 2.83, "mean_Å": 3.16}, "Ti": {"count": 6, "shortest_Å": 2.72, "mean_Å": 3.21}}, "charge_e": 0.99, "volume_Å³": 20.7, "moment_μB": 0.0, "atoms_near": "Ti -2.65 0.17 -0.55; Ti 1.18 0.89 2.34; Si -1.15 -0.88 -2.43; Si -1.44 -0.10 2.48; Si 2.24 0.82 -1.79; Si 1.53 -2.75 0.13; Ti 3.08 -0.64 0.29; Si -1.98 2.52 0.00; Ti 1.44 -1.48 -2.45; Si 2.51 1.99 0.31; Si 1.68 -1.61 2.27; Si -1.05 2.32 -2.14; Si -0.95 2.41 2.48"}}}, {"hop": 4, "cell": 3, "between_sites_of": "Ti", "no_barrier": "From both sites the guest relaxed to within 1 Å of one place, so it makes no hop between them.", "substitution_energy_eV": {"r²SCAN": 0.46, "PBEsol": 0.41, "RPBE": 0.35}, "binding_to_the_vacancy_eV": {"r²SCAN": 0.9, "PBEsol": 0.85, "RPBE": 0.83}, "barrier_of_the_host's_own_atom_eV": {"r²SCAN": 1.08, "PBEsol": 1.18, "RPBE": 1.02}, "vacancy's_formation_energy_with_no_guest_eV": {"r²SCAN": 2.47, "PBEsol": 2.56, "RPBE": 2.29}, "in_r²SCAN": {"with_no_vacancy": {"distance_from_the_site_Å": 0.2, "neighbours": {"Si": {"count": 9, "shortest_Å": 2.88, "mean_Å": 3.07}, "Ti": {"count": 9, "shortest_Å": 2.9, "mean_Å": 3.51}}, "charge_e": 1.14, "volume_Å³": 20.0, "moment_μB": 0.0}, "at_the_start": {"neighbours": {"Si": {"count": 9, "shortest_Å": 2.88, "mean_Å": 3.1}, "Ti": {"count": 7, "shortest_Å": 3.29, "mean_Å": 3.59}}, "charge_e": 1.34, "volume_Å³": 21.1, "moment_μB": 0.0, "atoms_near": "Si 2.42 1.40 0.72; Si -1.45 -1.01 -2.32; Si -2.72 1.20 -0.16; Si 0.27 -1.43 2.65; Si -1.13 -2.73 -0.74; Si 1.17 2.36 -1.67; Si 0.53 -0.10 -3.10; Si 2.15 -1.75 -1.73; Ti -2.22 0.20 2.42; Ti 1.20 -3.29 0.33; Ti 1.12 1.09 3.18; Si -3.28 -1.22 0.59; Ti -1.46 1.93 -2.64"}}}], "run_times": ["r²SCAN relaxations and elastic bands in our DFT code, for a hop into a vacancy, 4 runs (107 atoms): 23 to 32 s each on one H200.", "searches for lower electronic states, and single points in r²SCAN, PBEsol and RPBE, in our DFT code, 6 runs (107 to 108 atoms): 31 to 106 s each on one H200.", "a search for paths on the learned potential PET-MAD-S 1.6, 4 runs (107 atoms): 44 to 671 s each on 4 vCPUs (Intel Xeon).", "r²SCAN relaxations and elastic bands in our DFT code, for a hop into a vacancy, 4 runs (107 atoms): 16 to 45 s each on one H100.", "searches for lower electronic states, and single points in r²SCAN, PBEsol and RPBE, in our DFT code, 9 runs (107 to 108 atoms): 32 to 87 s each on one H100.", "r²SCAN relaxations in our DFT code, of a guest on the host's site, 4 runs (108 atoms): 148 to 410 s each on 8 vCPUs (AMD EPYC, Intel Xeon).", "r²SCAN relaxation of an element's crystal in our DFT code, 2 runs (2 to 4 atoms): 12 to 338 s each on 8 vCPUs (AMD EPYC).", "PBEsol relaxation of an element's crystal in our DFT code, 2 runs (2 to 4 atoms): 8 to 19 s each on 8 vCPUs (AMD EPYC).", "RPBE relaxation of an element's crystal in our DFT code, 2 runs (2 to 4 atoms): 8 to 20 s each on 8 vCPUs (AMD EPYC)."]}